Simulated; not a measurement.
{"formula": "Zr5NbRh4", "space_group": "P4/mmm", "property": "Bader charges", "method": {"name": "r²SCAN, with Bader's analysis of the density", "program": "our DFT code", "known_error": "In our tests on over 100 crystals, our DFT code's and VASP's mean charges of an element differed by 0.01 e in the median, and by about 0.3 e at most, in perchlorates, where our DFT code's match a calculation with all the electrons."}, "notes": ["Sites are numbered by element in the order of the structure's list, and are given only where an element's atoms differ by 0.05 e or more.", "A Bader charge is not an oxidation state: in a salt it's usually smaller, and in an alloy it also counts how the atoms share the space.", "Our own script averages the atoms' charges, and gives any maximum of the density on a bond between two like atoms of a non-metal or metalloid to those atoms.", "Electrons between the atoms, as in an electride, count as an atom's unless the density has a maximum there."], "structure": {"cell": {"a": 3.336, "c": 16.301}, "sites": [["Zr", "1a", 0, 0, 0], ["Zr", "2g", 0, 0, 0.1954], ["Zr", "2g", 0, 0, 0.3928], ["Nb", "1d", 0.5, 0.5, 0.5], ["Rh", "2h", 0.5, 0.5, 0.0974], ["Rh", "2h", 0.5, 0.5, 0.2884]], "relaxed_in": "r²SCAN", "starting_structure": "a calculated one from the Alexandria database"}, "values": {"mean_charges_e": {"Zr": 1.39, "Nb": -0.65, "Rh": -1.58}, "charges_of_unlike_sites_e": {"Zr1": 1.58, "Zr2": 1.6, "Zr3": 1.09}, "mean_basin_volumes_Å3": {"Zr": 14.3, "Nb": 21.9, "Rh": 22.0}}, "ground_state": {"method": "r²SCAN", "program": "our DFT code", "energy_above_hull_meV_per_atom": 56, "magnetic_order": "none"}, "run_times": {"this_property": ["Our DFT code, r²SCAN single point with Bader charges (10 atoms, 484 k-points): 25 s on 4 vCPUs (AMD EPYC)."]}}